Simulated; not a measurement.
{"formula": "MgPd2Al2", "space_group": "P-3m1", "property": "electric field gradients and quadrupole couplings", "method": {"name": "r²SCAN", "program": "our DFT code", "known_error": "In our tests on 74 crystals, 83 quadrupole couplings of various elements lay typically 10% from the measured ones, and within 25% four times in five, though small ones can be far off."}, "notes": ["The gradients are for atoms at rest. Vzz is the tensor's principal value of largest size. A coupling is the size of eQVzz/h, for the isotope's tabulated quadrupole moment Q (Stone, IAEA, INDC(NDS)-0833, 2021).", "The gradient at Pd is what is left of large parts that cancel. In our repeats of gradients over 0.3 × 10²¹ V/m² that passed our other checks, our DFT code's and VASP's sizes differed by over a quarter at 3 of 36 sites of Pd and 12 of 55 of Pt."], "caution": "Some of these results are doubtful; see the notes after them.", "values": {"sites": {"Mg": {"Vzz_1e21_V_per_m2": 2.51, "asymmetry": 0.0, "isotope": "25Mg", "quadrupole_coupling_size_MHz": 12.1, "highest_NQR_line_MHz": 3.62}, "Pd": {"Vzz_1e21_V_per_m2": -3.62, "asymmetry": 0.0, "isotope": "105Pd", "quadrupole_coupling_size_MHz": 57.8, "highest_NQR_line_MHz": 17.4}, "Al": {"Vzz_1e21_V_per_m2": -3.03, "asymmetry": 0.0, "Vzz_axis": "along c (towards a neighbouring Pd)", "isotope": "27Al", "quadrupole_coupling_size_MHz": 10.7, "highest_NQR_line_MHz": 3.22}}}, "structure": {"cell": {"a": 4.327, "c": 5.137}, "sites": [["Mg", "1a", 0, 0, 0], ["Pd", "2d", "1/3", "2/3", 0.1642], ["Al", "2d", "1/3", "2/3", 0.6498]], "relaxed_in": "r²SCAN", "starting_structure": "a calculated one from the Alexandria database"}, "ground_state": {"method": "r²SCAN", "program": "our DFT code", "energy_above_hull_meV_per_atom": 61, "magnetic_order": "none"}, "notes_on_the_results": {"notes": ["By Löwdin's projections, Al's p orbital along the axis of Vzz holds 0.94 electrons, and the two across it 0.72 each on average. These counts move charge from anions to cations, so they compare only between sites with like neighbours, and to about 0.03 electron. In our tests such counts followed large changes of a gradient, but not always those of about 10%.", "At Mg and Pd, a coarser mesh of k-points may change the gradient by up to a quarter, or by 0.04 × 10²¹ V/m² where it is small.", "The remaining notes are on the crystal's structure and ground state.", "Another structure of this formula, one from Alexandria in space group P4/mbm, lies 25 meV per atom below the crystal."]}, "run_times": {"this_property": ["Our DFT code, r²SCAN single point with electric field gradients (5 atoms, 5,808 k-points): 10 s on 16 vCPUs (Intel Xeon).", "Our DFT code, r²SCAN single point with electric field gradients (5 atoms, 2,250 k-points): 15 s on 4 vCPUs (Intel Xeon).", "Our DFT code, r²SCAN single point (5 atoms, 1,152 k-points): 9 s on 4 vCPUs (Intel Xeon).", "Together these used 4.3 vCPU-minutes."]}}